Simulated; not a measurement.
{"formula": "MnCr3(PO4)6", "space_group": "P1", "property": "magnetic ground state among collinear orders", "method": {"name": "r²SCAN+U (U = 1.7 eV on Mn and 1 eV on Cr)", "program": "dft", "known_error": "On oxides and halides with a U in our tests, it told rightly whether a magnet has a net moment or is an antiferromagnet in 158 of 184, missed measured ordered moments by 0.3 μB on average, and gave an order to 10 of 11 that really have none. Its competing phases and elements may have used any of our builds. Put on one zero, their energies agreed within 0.13 meV per atom in nine of ten, but about one magnetic run in fifty ended in another state."}, "notes": ["The moments are spins alone, and a site's is that within a sphere whose radius is about 0.4 of its atom's shortest bond.", "A label such as Cr1 counts that element's sites, in the structure's order.", "In our tests on oxides, the gap in r²SCAN with a U missed measured ones by 0.5 eV on average, and was about as often too wide as too narrow.", "With a U, an order of the d orbitals can distort a crystal far more than it really does."], "caution": "Some of these results are doubtful; see the notes after them.", "structure": {"cell": {"a": 8.146, "b": 8.161, "c": 8.529, "alpha": 118.24, "beta": 90.29, "gamma": 119.82}, "sites": [["Mn", "1a", 0, 0, 0], ["Cr", "1a", 0.2133, 0.4328, 0.6466], ["Cr", "1a", 0.4924, 0.9855, 0.4815], ["Cr", "1a", 0.7077, 0.4198, 0.1285], ["P", "1a", 0.105, 0.4874, 0.306], ["P", "1a", 0.3211, 0.2076, 0.8128], ["P", "1a", 0.3801, 0.2056, 0.3112], ["P", "1a", 0.6044, 0.9268, 0.8165], ["P", "1a", 0.82, 0.9284, 0.3096], ["P", "1a", 0.8859, 0.4938, 0.8172], ["O", "1a", 0.0919, 0.5456, 0.7903], ["O", "1a", 0.1298, 0.3134, 0.1479], ["O", "1a", 0.1634, 0.5175, 0.4926], ["O", "1a", 0.1742, 0.0368, 0.8545], ["O", "1a", 0.1802, 0.0166, 0.1541], ["O", "1a", 0.245, 0.3375, 0.7961], ["O", "1a", 0.2507, 0.7111, 0.3258], ["O", "1a", 0.3452, 0.076, 0.625], ["O", "1a", 0.3487, 0.3335, 0.4964], ["O", "1a", 0.4584, 0.7028, 0.7982], ["O", "1a", 0.4613, 0.0825, 0.3359], ["O", "1a", 0.5283, 0.3888, 0.9639], ["O", "1a", 0.5308, 0.3776, 0.2732], ["O", "1a", 0.5421, 0.8995, 0.6291], ["O", "1a", 0.5789, 0.1007, 0.9711], ["O", "1a", 0.6123, 0.8701, 0.3248], ["O", "1a", 0.7291, 0.2756, 0.6353], ["O", "1a", 0.8147, 0.9829, 0.8449], ["O", "1a", 0.8318, 0.9621, 0.1467], ["O", "1a", 0.8346, 0.7364, 0.2773], ["O", "1a", 0.8682, 0.6812, 0.8431], ["O", "1a", 0.8827, 0.4647, 0.9804], ["O", "1a", 0.8918, 0.4261, 0.2678], ["O", "1a", 0.9768, 0.1424, 0.4951]], "relaxed_in": "r²SCAN+U (U = 1.7 eV on Mn and 1 eV on Cr)", "starting_structure": "a calculated one from the Materials Project"}, "values": {"magnetic_order": "ferromagnetic", "kind_of_order_is_decided_in_this_method": true, "net_moment_μB_per_formula_unit": 7.0, "magnetisation_T": 0.2, "site_moments_μB": {"Mn": 2.61, "Cr1": 1.3, "Cr2": 1.4, "Cr3": 1.73, "O1": -0.11, "O6": -0.03, "O10": -0.06, "O23": -0.06, "O20": -0.04, "O8": -0.07, "O14": -0.11, "O17": -0.06, "O5": -0.03, "O2": -0.03, "O22": -0.04, "O12": -0.06, "O15": -0.05, "O3": -0.06, "O24": -0.05, "O9": -0.07, "O11": -0.07, "O7": -0.05, "O16": -0.09}, "list_of_orders": [{"order": "parallel spins", "energy_meV_per_magnetic_atom": 0}, {"order": "Cr opposed to Mn (spins opposed in all of the Cr1–Mn pairs at 4.61 Å, none of the Cr2–Cr3 pairs at 4.62 Å, all of the Cr3–Mn pairs at 4.79 Å and all at 4.82 Å)", "energy_meV_per_magnetic_atom": 7.7}, {"order": "spins opposed in none of the Cr1–Mn pairs at 4.61 Å, none of the Cr2–Cr3 pairs at 4.62 Å, all of the Cr3–Mn pairs at 4.79 Å and none at 4.82 Å", "energy_meV_per_magnetic_atom": 15.8}]}, "ground_state": {"method": "r²SCAN+U", "program": "dft", "energy_above_hull_meV_per_atom": 73}, "notes_on_the_results": {"notes": ["By their coarse meshes of k-points, the list's energies can be several meV off.", "The crystal's relaxation began in space group R3 with 34 atoms in the primitive cell, and didn't keep that symmetry.", "This is the lowest state found from 52 collinear starts. The list's distances and energies, per Mn or Cr atom, are from rougher runs with fewer k-points, on one structure close to the final one. With the two compared states relaxed and with the full k-points, the best other state (spins opposed in none of the Cr1–Mn pairs at 4.61 Å, none of Cr2–Cr3 at 4.62 Å, all of Cr3–Mn at 4.79 Å and none at 4.82 Å) lies 14.0 meV per Mn or Cr atom higher. The list leaves out further states, from +18.1 up.", "The starting structure's symmetry leaves electrons in a partly filled degenerate level, so strains that split it were tried too, and led to this state.", "Parallel spins gain 12.6 meV per Mn or Cr atom on leaving the crystal's symmetry, under which the electrons share a degenerate level's orbitals equally. That comes from filling some of those orbitals rather than others, together with the distortion, and mostly from the filling if the atoms hardly move.", "The electrons with a U may settle in several states, and this is the lowest that a search found in this cell. The orbitals with a U have less symmetry than the starting structure, and the atoms were free to follow."]}}